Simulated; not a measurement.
{"material": "AlN with Dy on 4.17% of the cation sites, stress-free", "series": ["AlN with 2 X on cation sites, in a cell of 48 formula units, stress-free: the element X changes", "AlN with n Dy on cation sites, in a cell of 48 formula units, stress-free: the number n changes"], "method": "Plane-wave PAW DFT in our DFT code, with static nuclei, in a neutral periodic cell of 48 formula units, Al46Dy2N48. Structures were searched with the learned potential PET-MAD, which also proposed the steps, and relaxed on r²SCAN+rVV10's forces at the k-point (¼, ¼, ¼). Values in r²SCAN, PBEsol and LDA are each relaxed again in that functional, on its own lattice, and HSE06's are single points on the r²SCAN+rVV10 structures. Energies, gaps and charges are taken on four k-points that include Γ, after a search for lower electronic states, which also tries spin in the main method, and in the others if the gap is narrow. A gap is between the last filled and the first empty level there, a defect's included. The smooth cutoff is centred at 570 eV, or 510 eV in HSE06. The cell's size and c/a are free, and it keeps its hexagonal shape. The cations are in one fixed quasi-random arrangement. The 4f shell of Dy is held in the core. Coordinations are Hoppe's effective ones, with their weighted bond lengths. The dopants' and vacancies' sites aren't searched again in the reversed state, so it can differ in energy. Uniform reversal is a climbing elastic band on which the columns of atoms along c are held in step. The atoms are otherwise free. A barrier is its top over the starting state. That top wasn't tested for a second unstable direction, so a lower way may lie beside it. The polarisation is half the charge that a reversal moves along c, by Berry phases. Those phases, and the images' and the reversed state's energies, are at (¼, ¼, ¼). The steepest slope is the field along c at which the band's own path would run downhill throughout. Nothing is relaxed in a field, so it only estimates the intrinsic coercive field. Real films switch by nuclei and moving walls, at lower fields. The free path holds no atoms, and its barrier depends on the cell's size. It was searched with PET-MAD, on which its way between the saddles rests. The other methods have only the saddle that is highest in the main one.", "known_errors": ["The checks against measurements give mean differences, for r²SCAN+rVV10 unless another method is named. Our marks were set beforehand. A value's is in brackets, and changes between compositions or stresses have to be within 50% of their size, with 80% going the right way.", "The polarisation, against the remanent one of AlScN, AlBN, AlYN, AlGdN, GaScN and ZnMgO films: 7% off on 15 values (mark 10%); the changes are 37% off; 6 of 6 go the right way. This met our marks.", "The steepest slope of a uniform reversal's energy against its polarisation, in stress-free cells, against alloy films' coercive fields: 4.0 times as large on 9 values (mark 50%). This missed our marks. In clamped AlScN it's 6 times. Films switch by nuclei and moving walls.", "That slope's relative changes, against those of coercive fields: the changes are 39% off; 12 of 14 go the right way. This met our marks.", "Barriers have no measured values. Other dopants weren't checked, nor the effects of vacancies.", "VASP's r²SCAN+rVV10 differs by 1% on 6 barriers (of 228 meV per formula unit on average).", "In undoped crystals, on 24 barriers (of 409 meV per formula unit on average), the differences from the RPA are 3% for r²SCAN+rVV10, 4% for r²SCAN, 8% for PBEsol, 4% for LDA and 2% for HSE06.", "The free path is searched twice, the second time harder, and the lower sound one is kept. ", "Our DFT code warns that the Berry phases' mesh is coarse, but 2×2×4 k-points changed 7 polarisations by 0.2% at most.", "Another quasi-random arrangement of the dopants changed 12 uniform barriers by 4% on average, and 19 meV per formula unit at most."], "starting_state": {"r²SCAN+rVV10": {"a_A": 3.133, "c_A": 5.005, "c_over_a": 1.598, "mean_u": 0.3824, "least_and_most_buckling_of_a_column_A": [0.41, 0.63], "volume_per_cation_site_A3": 21.27, "by_element": {"Al": {"coordination": 4.0, "bond_A": 1.894, "bader_charge_e": 2.5}, "Dy": {"coordination": 4.0, "bond_A": 2.183, "bader_charge_e": 1.87}, "N": {"coordination": 3.9, "bond_A": 1.897, "bader_charge_e": -2.47}}}, "gap_eV": {"r²SCAN+rVV10": 4.6, "HSE06": 5.37}}, "uniform_reversal": {"by the layered hexagonal structure": {"motion": "Each buckled layer flattens, and buckles the other way.", "barrier_meV_per_formula_unit": {"r²SCAN+rVV10": 228.8, "r²SCAN": 237.8, "PBEsol": 192.3, "LDA": 191.8, "HSE06": 225.9}, "polarisation_uC_per_cm2": {"r²SCAN+rVV10": 131.7, "r²SCAN": 131.5, "PBEsol": 130.6, "LDA": 132.7}, "steepest_slope_as_a_field_there_and_back_MV_per_cm": {"r²SCAN+rVV10": [30.8, 30.7], "r²SCAN": [31.5, 31.4], "PBEsol": [26.5, 26.5], "LDA": [26.9, 27.0]}, "reversed_state's_energy_meV_per_formula_unit": {"r²SCAN+rVV10": 0.0, "r²SCAN": 0.0, "PBEsol": 0.0, "LDA": 0.0}, "r²SCAN+rVV10": {"anions'_mean_travel_against_the_cations_A": 1.178, "effective_charge_of_an_anion_over_that_travel_e": -2.97, "images": {"charge_switched_uC_per_cm2": [0.0, 8.3, 21.2, 40.3, 67.8, 103.9, 132.4, 159.6, 195.7, 223.1, 242.4, 255.2, 263.5], "energy_meV_per_formula_unit": [0.0, 17.5, 68.7, 139.9, 205.0, 228.9, 226.3, 228.9, 205.1, 140.1, 68.1, 17.4, 0.0], "largest_force_left_eV_per_A": 0.08}}, "top": {"r²SCAN+rVV10": {"a_A": 3.302, "c_A": 4.263, "c_over_a": 1.291, "mean_u": 0.5231, "least_and_most_buckling_of_a_column_A": [-0.11, -0.07], "volume_per_cation_site_A3": 20.13, "by_element": {"Al": {"coordination": 4.4, "bond_A": 1.937, "bader_charge_e": 2.52}, "Dy": {"coordination": 4.9, "bond_A": 2.193, "bader_charge_e": 1.86}, "N": {"coordination": 4.3, "bond_A": 1.941, "bader_charge_e": -2.49}}}, "gap_eV": {"r²SCAN+rVV10": 3.65, "HSE06": 4.36}}}}, "lowest_free_path_found": {"search": "PET-MAD relaxed 10 paths, towards 1 reversed state. The one that was kept, by its r²SCAN+rVV10 top, began as the route by the layered hexagonal structure, taken by single columns. It has 22 high summits in PET-MAD, of which r²SCAN+rVV10 refined 1.", "barrier_meV_per_formula_unit": {"r²SCAN+rVV10": 83.8, "r²SCAN": 80.1, "PBEsol": 82.4, "LDA": 85.7, "HSE06": 80.6}, "r²SCAN+rVV10": {"barrier_eV_per_cell": 4.02, "barrier_over_the_lowest_uniform_one": 0.37, "columns_at_the_top": {"under a fifth of the way": 7, "on their way": 1, "over four fifths of the way": 16}}, "top": {"r²SCAN+rVV10": {"a_A": 3.141, "c_A": 5.077, "c_over_a": 1.616, "mean_u": 0.546, "least_and_most_buckling_of_a_column_A": [-0.66, 0.66], "volume_per_cation_site_A3": 21.69, "by_element": {"Al": {"coordination": 3.9, "bond_A": 1.889, "bader_charge_e": 2.5}, "Dy": {"coordination": 4.0, "bond_A": 2.196, "bader_charge_e": 1.89}, "N": {"coordination": 3.8, "bond_A": 1.892, "bader_charge_e": -2.47}}}, "gap_eV": {"r²SCAN+rVV10": 4.11, "HSE06": 4.83}}}, "changes": {"from": "AlN, stress-free", "the barrier to uniform reversal by the layered hexagonal structure, in meV per formula unit": {"r²SCAN+rVV10": 2.6, "r²SCAN": 3.0, "PBEsol": -2.2, "LDA": -2.3, "HSE06": 2.3, "methods_agree_on_the_sign": "no"}, "the barrier on the lowest free path found, in meV per formula unit": {"r²SCAN+rVV10": -11.2, "r²SCAN": -11.3, "PBEsol": -10.1, "LDA": -10.3, "HSE06": -11.4, "methods_agree_on_the_sign": "yes"}, "the polarisation that reverses by the layered hexagonal structure, in μC/cm²": {"r²SCAN+rVV10": -3.3, "r²SCAN": -3.2, "PBEsol": -3.2, "LDA": -3.3, "methods_agree_on_the_sign": "yes"}}, "r²SCAN+rVV10_structure_at_the_top_by_the_layered_hexagonal_structure": {"cell_A": [[9.906, 0.0, 0.0], [0.0, 11.439, 0.0], [0.0, 0.0, 8.527]], "fractional_positions": {"Al": "0.9996 0.0021 0.9646; 0.1639 0.2543 0.9644; 0.0024 0.1674 0.2138; 0.1663 0.4194 0.2150; 0.9971 0.0005 0.4647; 0.1645 0.2568 0.4650; 0.0015 0.1671 0.7158; 0.1654 0.4188 0.7146; 0.9988 0.4993 0.9654; 0.1657 0.7467 0.9641; 0.0025 0.6664 0.2135; 0.1617 0.9130 0.2058; 0.9976 0.4993 0.4644; 0.1623 0.7444 0.4654; 0.0008 0.6641 0.7160; 0.1609 0.9129 0.7229; 0.3310 0.0014 0.9630; 0.5021 0.2508 0.9643; 0.3310 0.1723 0.2047; 0.4984 0.4125 0.2139; 0.5009 0.2544 0.4651; 0.3320 0.1737 0.7239; 0.4988 0.4157 0.7157; 0.3333 0.4996 0.9641; 0.4965 0.7493 0.9551; 0.3294 0.6669 0.2143; 0.4996 0.9188 0.2040; 0.3335 0.5000 0.4659; 0.4991 0.7485 0.4752; 0.3309 0.6649 0.7156; 0.5048 0.9169 0.7244; 0.6690 0.0018 0.9655; 0.8339 0.2476 0.9635; 0.6667 0.1671 0.2153; 0.8355 0.4092 0.2140; 0.6707 0.9999 0.4640; 0.8348 0.2473 0.4660; 0.6666 0.1668 0.7144; 0.8361 0.4129 0.7157; 0.6681 0.4940 0.9565; 0.8378 0.7531 0.9552; 0.8376 0.9212 0.2134; 0.6691 0.4933 0.4733; 0.8393 0.7541 0.4747; 0.6684 0.6648 0.7147; 0.8342 0.9209 0.7160", "Dy": "0.3317 0.0013 0.4667; 0.6683 0.6655 0.2172", "N": "0.0023 0.0033 0.2232; 0.1657 0.2533 0.2239; 0.0032 0.1665 0.4769; 0.1644 0.4211 0.4747; 0.9999 0.0023 0.7298; 0.1636 0.2542 0.7290; 0.0008 0.1678 0.9759; 0.1664 0.4196 0.9782; 0.9971 0.4999 0.2244; 0.1659 0.7475 0.2233; 0.9991 0.6622 0.4794; 0.1451 0.9041 0.4801; 0.9991 0.4989 0.7287; 0.1658 0.7469 0.7297; 0.9984 0.6652 0.9738; 0.1631 0.9136 0.9733; 0.3305 0.0033 0.2060; 0.4984 0.2480 0.2239; 0.3320 0.1895 0.4821; 0.4997 0.4182 0.4790; 0.3311 0.0012 0.7403; 0.5027 0.2504 0.7291; 0.3319 0.1718 0.9709; 0.4993 0.4170 0.9742; 0.3349 0.5004 0.2268; 0.4799 0.7603 0.2294; 0.3312 0.6659 0.4791; 0.5202 0.9085 0.4838; 0.3326 0.4988 0.7263; 0.4974 0.7485 0.7254; 0.3329 0.6651 0.9742; 0.5022 0.9160 0.9694; 0.6670 0.9997 0.2222; 0.8359 0.2454 0.2278; 0.6653 0.1667 0.4744; 0.8363 0.4125 0.4793; 0.6689 0.0028 0.7308; 0.8337 0.2471 0.7252; 0.6673 0.1676 0.9785; 0.8346 0.4131 0.9740; 0.6680 0.4769 0.2298; 0.8546 0.7620 0.2319; 0.6694 0.6633 0.4908; 0.8338 0.9209 0.4787; 0.6684 0.4950 0.7244; 0.8370 0.7533 0.7220; 0.6687 0.6654 0.9571; 0.8343 0.9179 0.9745"}}, "run_times": ["one route's r²SCAN+rVV10 relaxations and elastic bands in our DFT code, with starts and steps from PET-MAD (96 atoms): 409 s on 8 vCPUs (AMD EPYC).", "a search for paths with PET-MAD, and its r²SCAN+rVV10 saddles in our DFT code, 2 runs (96 atoms): 2,311 to 5,227 s each on 16 vCPUs (AMD EPYC).", "r²SCAN+rVV10 single points in our DFT code, with a search for lower electronic states and Bader charges (96 atoms): 534 s on 8 vCPUs (AMD EPYC).", "the phases, bands and saddle relaxed again in r²SCAN, in our DFT code, with steps from PET-MAD (96 atoms): 380 s on 8 vCPUs (AMD EPYC).", "r²SCAN single points in our DFT code, with a search for lower electronic states (96 atoms): 278 s on 8 vCPUs (Intel Xeon).", "the phases, bands and saddle relaxed again in PBEsol, in our DFT code, with steps from PET-MAD (96 atoms): 406 s on 8 vCPUs (Intel Xeon).", "PBEsol single points in our DFT code, with a search for lower electronic states (96 atoms): 180 s on 8 vCPUs (AMD EPYC).", "the phases, bands and saddle relaxed again in LDA, in our DFT code, with steps from PET-MAD (96 atoms): 354 s on 8 vCPUs (AMD EPYC).", "LDA single points in our DFT code, with a search for lower electronic states (96 atoms): 100 s on 8 vCPUs (AMD EPYC 9755).", "HSE06 single points in our DFT code, with a search for lower electronic states (96 atoms): 29 s on one H100.", "r²SCAN+rVV10 single points in our DFT code, with a search for lower electronic states and Berry phases (96 atoms): 324 s on 8 vCPUs (Intel Xeon).", "r²SCAN single points in our DFT code, with a search for lower electronic states and Berry phases (96 atoms): 269 s on 8 vCPUs (AMD EPYC 9755).", "PBEsol single points in our DFT code, with a search for lower electronic states and Berry phases (96 atoms): 522 s on 8 vCPUs (Intel Xeon).", "LDA single points in our DFT code, with a search for lower electronic states and Berry phases (96 atoms): 235 s on 8 vCPUs (Intel Xeon)."]}